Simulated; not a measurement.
{"property": "core-level binding energies and their shifts (XPS)", "surface": "bare RuAl(110)", "species": "The face's own top atoms, with nothing added.", "structure_from": "r²SCAN+rVV10 in our DFT code relaxed it.", "series": ["Core levels of bare silicides and aluminides, changing the compound"], "slab": "The slab was cut from the bulk crystal, with 4 atomic layers. The lowest 2 are held at the bulk's places. Here its cell has 32 Ru and 32 Al in all, on 1.00 nm².", "definition": "A binding energy is the energy that takes one electron out of that atom's core shell, with the other electrons relaxed and the nuclei held, as in the main line of an X-ray photoelectron spectrum (XPS). It counts from the Fermi level. For a shift from a gas, the clean face's work function is added. A shift is this line less the other, so that a positive one is a higher binding energy. Its initial-state part is the change in the depth of the shell's Kohn–Sham level without a hole, and its final-state part is the rest, which is negative where the hole is better screened. Satellites, multiplets and vibrations are left out.", "method": "Plane-wave PAW DFT in VASP 6.6.1, in r²SCAN, RPBE and PBEsol, all on that one structure, with a cutoff of 450 eV, real-space projectors, Gaussian smearing of 0.15 eV, a Γ-centred 3×3 mesh, and the Coulomb kernel cut off across the vacuum. The PAW files are Ru and Al_GW. Each energy is the difference of two self-consistent total energies, with and without the hole (ΔSCF). The hole is spherical and has no spin, and the rest of the core is frozen. The runs have no spin. The electron goes to the Fermi level. Our own classical correction, for a charge and its mirror image with the calculated dipole, takes out the repulsion of the hole's periodic images. Charges are Bader's, from critic2, and count the hole's own. They're only a rough guide to a shift, since a hole makes its atom's basin swell, and the border between two atoms of one element moves easily. A bond here is a distance within about 0.4 Å of the sum of two covalent radii.", "scale": "The calculation gives only differences, so each functional is made to match one measured line of each element, which no shift depends on: Ru 3d5/2 at 280 eV from the Fermi level in ruthenium (as given by the X-Ray Data Booklet); Al 2p3/2 at 72.7 eV from the Fermi level in aluminium (as given by Preobrajenski et al., 2021).", "known_errors": "Our lab check was on faces of metals, clean and with atoms or small molecules. r²SCAN missed 19 measured shifts of the substrate's own top atoms by 0.07 eV on average, or 20% of their mean size (RPBE by 0.06 eV and PBEsol by 0.06 eV), and by 0.1 at most, and had the right sign in 15 of the 15 of 0.2 eV or more. It missed 34 binding energies by 0.20 eV on average, or 0.05% (RPBE by 0.26 eV and PBEsol by 0.27 eV), and by 0.7 at most. In a change of those from one species or surface to another it missed by 0.29 eV, or 23% of the changes' mean size. That met our own marks. It had no case like this one, with such a species on this sort of substrate, so these values' errors may be larger. The scale of Ru and Al is set in a metallic crystal, and carries over to other materials less well. On such scales r²SCAN's binding energies of gases were off from measurements by -0.1 to +0.1 eV for Sn, -1.2 to -0.3 eV for Ti, -1.1 to -0.3 eV for Cr, +0.3 to +0.4 eV for Fe and +0.2 to +0.9 eV for Co (at most 0.3%), and no other element was tested. A distance between such a line and another element's has that error too, and shifts between like compounds should be surer. On the molecules by which we chose the PAW files, r²SCAN's shifts differed on average from those of all-electron PySCF, whose whole core relaxes, by 0.34 eV for Ru (5%; 3 molecules; 0.07 eV in the final-state part alone) and 0.15 eV for Al (6%; 6 molecules; 0.09 eV in the final-state part alone). In tests on Al, Cu or Ru, a line moved by 0.02 eV on average and 0.07 at most with the holes twice as far apart, at the same coverage (6 holes, in PBEsol); by 0.01 eV on average and 0.02 at most with a finer k-mesh (6 holes, in PBEsol); by 0.04 eV on average and 0.14 at most with a cutoff of 600 eV and exact projectors (6 holes, in r²SCAN). At the top of a tall species the holes' distance moved one by 0.11 eV. No thicker slab of a metal was tested. A line also depends on its structure: bonds 0.02 Å shorter moved one molecule's Hf 4f by 0.22 eV.", "substrate": {"about": "Its own lines are of a hole in a supercell of 128 atoms of the bulk crystal, at the slab's calculated lattice. The scales' crystals have lattices of their own, so even a pure metal's line can differ a little from the one that sets its scale.", "binding_energy_eV": {"Ru 3d5/2": {"r²SCAN": 278.67, "RPBE": 278.71, "PBEsol": 278.68}, "Al 2p3/2": {"r²SCAN": 71.62, "RPBE": 71.71, "PBEsol": 71.67}}, "clean_face's_work_function_eV": {"r²SCAN": 4.75, "RPBE": 4.58, "PBEsol": 4.8}}, "lines": [{"line": "Ru 3d5/2", "atom": "Ru1", "which_is": "Ru bonded to 6 Al and 4 Ru", "atoms_like_it_with_itself": 8, "bond_lengths_ang": {"Al": [2.57, 2.57, 2.58, 2.58, 2.58, 2.58], "Ru": [2.97, 2.97, 2.98, 2.98]}, "height_over_the_clean_face's_outermost_heavy_atom_ang": 0.0, "binding_energy_eV": {"r²SCAN": 278.53, "RPBE": 278.57, "PBEsol": 278.56}, "shifts": [{"from": "the substrate's own line", "eV": {"r²SCAN": -0.13, "RPBE": -0.14, "PBEsol": -0.12}, "initial-state_part_in_r²SCAN_eV": 0.0, "final-state_part_in_r²SCAN_eV": -0.13}], "in_r²SCAN": {"bader_charge_without_and_with_the_hole_e": [-1.76, -1.59], "correction_for_the_hole's_images_already_included_eV": 0.0}}, {"line": "Al 2p3/2", "atom": "Al2", "which_is": "Al bonded to 6 Ru and 4 Al", "atoms_like_it_with_itself": 8, "bond_lengths_ang": {"Ru": [2.56, 2.57, 2.58, 2.58, 2.58, 2.58], "Al": [2.96, 2.96, 2.98, 2.98]}, "height_over_the_clean_face's_outermost_heavy_atom_ang": 0.0, "binding_energy_eV": {"r²SCAN": 71.71, "RPBE": 71.81, "PBEsol": 71.82}, "shifts": [{"from": "the substrate's own line", "eV": {"r²SCAN": 0.09, "RPBE": 0.11, "PBEsol": 0.15}, "initial-state_part_in_r²SCAN_eV": 0.34, "final-state_part_in_r²SCAN_eV": -0.25}], "in_r²SCAN": {"bader_charge_without_and_with_the_hole_e": [1.64, 0.26], "correction_for_the_hole's_images_already_included_eV": 0.0}}, {"line": "Al 2p3/2", "atom": "Al3", "which_is": "Al bonded to 8 Ru and 6 Al", "atoms_like_it_with_itself": 8, "bond_lengths_ang": {"Ru": "2.56 to 2.58", "Al": [2.96, 2.96, 2.96, 2.96, 2.98, 2.98]}, "height_over_the_clean_face's_outermost_heavy_atom_ang": -2.1, "binding_energy_eV": {"r²SCAN": 71.68, "RPBE": 71.78, "PBEsol": 71.75}, "shifts": [{"from": "the substrate's own line", "eV": {"r²SCAN": 0.06, "RPBE": 0.07, "PBEsol": 0.08}, "initial-state_part_in_r²SCAN_eV": 0.04, "final-state_part_in_r²SCAN_eV": 0.02}], "in_r²SCAN": {"bader_charge_without_and_with_the_hole_e": [2.07, 0.59], "correction_for_the_hole's_images_already_included_eV": 0.0}}, {"line": "Ru 3d5/2", "atom": "Ru4", "which_is": "Ru bonded to 8 Al and 6 Ru", "atoms_like_it_with_itself": 8, "bond_lengths_ang": {"Al": "2.56 to 2.58", "Ru": [2.96, 2.96, 2.97, 2.97, 2.98, 2.98]}, "height_over_the_clean_face's_outermost_heavy_atom_ang": -2.1, "binding_energy_eV": {"r²SCAN": 278.81, "RPBE": 278.84, "PBEsol": 278.82}, "shifts": [{"from": "the substrate's own line", "eV": {"r²SCAN": 0.14, "RPBE": 0.14, "PBEsol": 0.14}, "initial-state_part_in_r²SCAN_eV": 0.08, "final-state_part_in_r²SCAN_eV": 0.06}], "in_r²SCAN": {"bader_charge_without_and_with_the_hole_e": [-1.96, -1.77], "correction_for_the_hole's_images_already_included_eV": 0.0}}], "agreement_of_the_functionals": {"shifts_whose_sign_they_agree_on": 2, "shifts_whose_sign_they_disagree_on": 0, "other_shifts_within_0.1_eV_of_zero_in_one_or_more": 2, "their_mean_span": "0.02 eV, or 23% of the shifts' mean size"}, "structure": {"about": "In Å, with z along the outward normal. The atoms with lines are numbered, and the slab's nearest atoms follow.", "cell_ang": [[11.907, 0.0, 0.0], [-5.954, 8.42, 0.0], [0.0, 0.0, 17.0]], "atoms": ["Ru1 0.00 0.00 0.00", "Al2 1.49 2.10 -0.01", "Al3 1.49 0.00 -2.10", "Ru4 0.00 -2.11 -2.10", "Ru 2.98 0.00 -4.19", "Ru 0.00 0.00 -4.19", "Al -1.49 -2.11 -4.19", "Al 1.49 -2.11 -4.19", "Ru 2.98 2.10 -2.10", "Al -1.49 -2.11 -0.01", "Ru 0.00 2.10 -2.10", "Al -1.49 0.00 -2.10", "Ru 2.98 0.00 0.00", "Al 1.49 -2.10 -0.01", "Ru 2.98 -2.11 -2.10", "Al -1.49 -4.21 -2.10", "Al 1.49 -4.21 -2.10", "Ru 2.98 4.21 0.00", "Ru 0.00 4.21 0.00", "Al -1.49 2.10 -0.01", "Ru 0.00 -4.21 -4.19", "Al 1.49 2.10 -4.19", "Al 1.49 4.21 -2.10", "Ru 0.00 -4.21 0.00", "Ru -2.98 -2.11 -2.10", "Al 4.46 0.00 -2.10", "Ru -2.98 0.00 0.00", "Al 4.46 2.10 -0.01"]}, "run_times": ["the ground state of a slab in VASP, in PBEsol and then RPBE and then r²SCAN (64 atoms): 916 s on 16 vCPUs (AMD EPYC).", "a core hole of a slab in VASP, in PBEsol and then RPBE and then r²SCAN, 4 runs (64 atoms): 454 to 944 s each on 16 vCPUs (AMD EPYC, Intel Xeon).", "the ground state of a crystal in VASP, in PBEsol and then RPBE and then r²SCAN (128 atoms): 4,748 s on 16 vCPUs (AMD EPYC).", "a core hole of a crystal in VASP, in PBEsol and then RPBE and then r²SCAN, 2 runs (128 atoms): 4,164 to 5,991 s each on 16 vCPUs (AMD EPYC)."]}